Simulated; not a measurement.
{"layers_of": "N", "formula": "N", "series": "Only the coverage changes.", "face": "Ru(10-11)", "about": "Part of a network of reactions for the thermal atomic layer deposition of Ru on itself. The slab was cut from the crystal at rev-vdW-DF2's lattice (a = 2.711, c = 4.276 Å), and is 6.5 Å thick, with its lowest 50% of atoms held. In rev-vdW-DF2 its surface energy is 10% above that of the lowest face that was tried, (0001). In rev-vdW-DF2's tests of this slab with Cl, CO and an adatom, a finer k-mesh than the energies' moved an energy of adsorption by up to 0.02 eV (1.0%), a wider cell (where the site was the same) by 0.008 eV (0.4%), and more held layers by 0.09 eV (4.8%), where the percentages are of those energies' mean size.", "method": "Plane-wave PAW DFT in our DFT code. rev-vdW-DF2 made the structures and vibrations, from starts that learned potentials proposed, and r²SCAN+rVV10, optB88-vdW and RPBE are single points on those structures. optB88-vdW is close kin to rev-vdW-DF2, so their agreement shows little. RPBE has no dispersion, so it binds large fragments too weakly, to the slab and to each other. A star marks what is adsorbed. Energies are electronic, with no zero-point energy unless they say so. PET-MAD ran with D3 dispersion. The slab is Ru56, with its lowest 28 atoms held, in a cell of 0.93 nm² by 22.5 Å, with a dipole correction. Its k-mesh is 2×2 shifted for structures and 3×3 for energies, which are extrapolated from a Gaussian smearing of 0.2 eV. Each energy had a search for lower electronic states. rev-vdW-DF2's also tested for a magnet, and the other methods have spin only where it found one. Each layer is the lowest that was found with every copy whole and touching the slab, and with no atom of the slab over about 1.8 Å from its site. It has to repeat with the cell, so an order that doesn't fit is missed. Copies may not come within bonding distance, of about 1.25 single bonds, except by metal, Si or B atoms, or as bare P. Nothing here tests a layer against breaking up, or against a compound of the film.", "known_errors": ["Against 9 binding energies of H, O and small molecules on Ru, Rh and Ir, derived from measurements, the mean absolute error was 0.33 eV (29% of the mean size) in rev-vdW-DF2, 0.49 (43%) in r²SCAN+rVV10, 0.33 (29%) in optB88-vdW and 0.29 (25%) in RPBE. In rev-vdW-DF2, all of them were too strong. RPBE's error is mostly that of NH₃ and two alkanes, which it binds too weakly or not at all. In rev-vdW-DF2, 7 differences between them of over 0.2 eV (0.61 on average) were 25% off, and 100% had the right sign. So rev-vdW-DF2 missed our pass mark (0.2 eV and 25%, with differences under 50% off and 85% right in sign). Trends between faces are barely tested. No measured case had a halogen, a precursor or a large ligand, or was on Mo or a compound.", "Against the 7 densest layers seen in vacuum on Ru and Rh, the mean absolute error was 0.10 of a layer (17% of the mean size) in rev-vdW-DF2, 0.14 (23%) in r²SCAN+rVV10, 0.10 (17%) in optB88-vdW and 0.08 (14%) in RPBE. Ours end where one more molecule binds by under 30 kT, partly at assumed temperatures, and Cl's and Br's were 56% and 31% too dense in rev-vdW-DF2, though slow sticking may limit the measured ones. Against 2 measured falls of binding with coverage on Ru, the mean absolute error was 0.18 eV (41% of the mean size) in rev-vdW-DF2, 0.15 (34%) in r²SCAN+rVV10, 0.18 (40%) in optB88-vdW and 0.07 (16%) in RPBE. So rev-vdW-DF2 met our pass mark (20% in the layers, and 0.2 eV and 50% in the falls). No measured case was of a large ligand, or on Mo or a compound.", "For 42 random fragments and faces, a search twice as long from another seed differed by 0.010 eV a copy on average over 216 counts (4% of their mean change with coverage), and 0.24 at worst, where no atom of the slab had moved by over 0.8 Å. Where one had, it was 0.037 eV a copy on average over 69 counts (11% of their mean change with coverage), and 0.23 at worst.", "In 54 random cases with no spin in the narrower cells, VASP's r²SCAN+rVV10 gave the changes in a copy's mean energy with coverage within 0.011 eV of this program's on average (2.4% of their mean size), and 0.05 eV at worst."], "search": "At each count the learned potential PET-MAD began 64 to 96 relaxations, of ordered and random arrangements and of changes to the lowest. Another learned potential also ranked the lowest, with short anneals. DFT relaxed up to 4 of each count, and a lower one may exist.", "reaction": "½ N2(g) → N*", "how_to_read": "A further copy's energy is the mean for those added since the row before. Structures have z from the clean slab's highest atom. Only the last listed copy vibrates, with everything else still, and it needn't be a typical one.", "clean_face_in_rev-vdW-DF2": {"sides_Å": [[9.76, 0.0], [-4.88, 9.49]], "repeats_of_its_smallest_cell": 7, "work_function_eV": 5.2, "highest_atoms_Å": "Ru 1.23 8.14 -2.28; Ru 1.23 5.43 -2.28; Ru 6.10 6.79 -2.28; Ru 1.23 2.72 -2.28; Ru 6.10 4.07 -2.28; Ru 1.23 0.01 -2.28; Ru 6.10 1.36 -2.28; Ru 3.48 6.78 -1.94; Ru 3.48 4.07 -1.94; Ru -1.40 5.43 -1.94; Ru 3.48 1.36 -1.94; Ru -1.40 2.72 -1.94; Ru -1.40 8.14 -1.94; Ru 8.35 0.00 -1.94; Ru 0.13 6.78 -0.28; Ru 0.13 4.07 -0.28; Ru 5.01 5.43 -0.28; Ru 0.13 1.36 -0.29; Ru 5.01 2.72 -0.28; Ru 5.01 8.14 -0.29; Ru 5.01 0.01 -0.28; Ru 2.35 8.14 0.00; Ru 2.35 5.43 0.00; Ru -2.53 6.78 0.00; Ru 2.35 2.72 0.00; Ru 7.22 4.07 0.00; Ru 2.35 0.01 0.00; Ru 7.22 1.36 0.00"}, "layers": [{"copies": 1, "per_nm²": 1.1, "each_further_copy_eV": {"rev-vdW-DF2": -1.18, "r²SCAN+rVV10": -1.31, "optB88-vdW": -1.09, "RPBE": -0.7, "range": "0.61 eV, 57% of their mean size (0.22 eV without RPBE)", "signs": "agree"}, "in_rev-vdW-DF2": {"copies_by_their_bonds": {"N to 4 Ru": 1}, "bonds_to_the_slab_Å": {"N–Ru": "2.01 to 2.10"}, "mean_bader_charge_e": -0.94, "work_function_eV": 5.24, "largest_move_of_a_slab_atom_Å": 0.06, "the_last_copy's_wavenumbers_cm-1": "322 364 419", "structure_Å": "N 8.58 0.00 0.70"}}, {"copies": 4, "per_nm²": 4.3, "each_further_copy_eV": {"rev-vdW-DF2": -0.99, "r²SCAN+rVV10": -1.11, "optB88-vdW": -0.91, "RPBE": -0.53, "range": "0.58 eV, 66% of their mean size (0.20 eV without RPBE)", "signs": "agree"}, "mean_of_all_copies_eV": {"rev-vdW-DF2": -1.04, "r²SCAN+rVV10": -1.16, "optB88-vdW": -0.95, "RPBE": -0.57}, "in_rev-vdW-DF2": {"copies_by_their_bonds": {"N to 4 Ru": 3, "N to 3 Ru": 1}, "bonds_to_the_slab_Å": {"N–Ru": "1.91 to 2.16"}, "to_the_nearest_other_copy_Å": "3.12 to 3.56", "mean_bader_charge_e": -0.91, "work_function_eV": 5.5, "largest_move_of_a_slab_atom_Å": 0.2, "the_last_copy_is_bonded": "N to 4 Ru", "the_last_copy's_wavenumbers_cm-1": "281 353 459", "structure_Å": "N -1.13 8.15 0.72; N -1.17 2.68 0.73; N 6.38 5.42 1.17; N 3.64 6.84 0.74"}}, {"copies": 7, "per_nm²": 7.6, "each_further_copy_eV": {"rev-vdW-DF2": -0.53, "r²SCAN+rVV10": -0.63, "optB88-vdW": -0.45, "RPBE": -0.08, "range": "0.55 eV, 130% of their mean size (0.18 eV without RPBE)", "signs": "agree"}, "mean_of_all_copies_eV": {"rev-vdW-DF2": -0.82, "r²SCAN+rVV10": -0.93, "optB88-vdW": -0.74, "RPBE": -0.36}, "in_rev-vdW-DF2": {"copies_by_their_bonds": {"N to 4 Ru": 4, "N to 3 Ru": 3}, "bonds_to_the_slab_Å": {"N–Ru": "1.90 to 2.22"}, "to_the_nearest_other_copy_Å": "3.01 to 3.13", "mean_bader_charge_e": -0.86, "work_function_eV": 5.88, "largest_move_of_a_slab_atom_Å": 0.15, "the_last_copy_is_bonded": "N to 4 Ru", "the_last_copy's_wavenumbers_cm-1": "329 360 520", "structure_Å": "N 3.70 9.44 0.70; N 6.35 2.67 1.15; N 1.47 1.41 1.13; N -1.18 5.27 0.80; N 3.70 4.12 0.71; N 1.53 6.78 1.20; N -1.20 8.29 0.80"}}, {"copies": 8, "per_nm²": 8.6, "each_further_copy_eV": {"rev-vdW-DF2": -0.33, "r²SCAN+rVV10": -0.44, "optB88-vdW": -0.25, "RPBE": 0.14, "signs": "differ, but only by RPBE's"}, "mean_of_all_copies_eV": {"rev-vdW-DF2": -0.76, "r²SCAN+rVV10": -0.87, "optB88-vdW": -0.68, "RPBE": -0.3}, "in_rev-vdW-DF2": {"copies_by_their_bonds": {"N to 3 Ru": 4, "N to 4 Ru": 4}, "bonds_to_the_slab_Å": {"N–Ru": "1.91 to 2.35"}, "to_the_nearest_other_copy_Å": "3.06 to 3.32", "mean_bader_charge_e": -0.84, "work_function_eV": 5.96, "largest_move_of_a_slab_atom_Å": 0.25, "the_last_copy_is_bonded": "N to 3 Ru", "the_last_copy's_wavenumbers_cm-1": "407 449 589", "structure_Å": "N 1.46 1.41 1.15; N -1.15 5.22 0.83; N 3.68 9.47 0.69; N -1.17 8.35 0.83; N 1.53 6.78 1.22; N 3.68 4.09 0.70; N -4.09 6.78 0.96; N 6.34 2.67 1.15"}}, {"copies": 9, "per_nm²": 9.7, "each_further_copy_eV": {"rev-vdW-DF2": 0.61, "r²SCAN+rVV10": 0.57, "optB88-vdW": 0.66, "RPBE": 1.05, "range": "0.48 eV, 66% of their mean size (0.09 eV without RPBE)", "signs": "agree"}, "mean_of_all_copies_eV": {"rev-vdW-DF2": -0.61, "r²SCAN+rVV10": -0.71, "optB88-vdW": -0.53, "RPBE": -0.15}, "in_rev-vdW-DF2": {"copies_by_their_bonds": {"N to 3 Ru": 5, "N to 4 Ru": 4}, "bonds_to_the_slab_Å": {"N–Ru": "1.87 to 2.42"}, "to_the_nearest_other_copy_Å": "2.63 to 3.22", "mean_bader_charge_e": -0.81, "work_function_eV": 6.13, "largest_move_of_a_slab_atom_Å": 0.28, "the_last_copy_is_bonded": "N to 3 Ru", "the_last_copy's_wavenumbers_cm-1": "433 486 602", "structure_Å": "N 3.66 9.46 0.69; N 6.34 2.64 1.12; N 1.43 1.31 1.19; N -1.28 5.25 0.84; N 3.85 4.10 0.73; N 1.47 6.87 1.24; N -1.15 8.36 0.81; N 5.67 6.82 0.96; N 1.28 4.06 1.31"}}, {"copies": 11, "per_nm²": 11.9, "each_further_copy_eV": {"rev-vdW-DF2": 1.11, "r²SCAN+rVV10": 1.1, "optB88-vdW": 1.18, "RPBE": 1.62, "range": "0.52 eV, 42% of their mean size (0.08 eV without RPBE)", "signs": "agree"}, "mean_of_all_copies_eV": {"rev-vdW-DF2": -0.3, "r²SCAN+rVV10": -0.38, "optB88-vdW": -0.22, "RPBE": 0.17}, "in_rev-vdW-DF2": {"copies_by_their_bonds": {"N to 3 Ru": 6, "N to 4 Ru": 5}, "bonds_to_the_slab_Å": {"N–Ru": "1.85 to 2.40"}, "to_the_nearest_other_copy_Å": "2.54 to 3.11", "mean_bader_charge_e": -0.77, "work_function_eV": 6.4, "largest_move_of_a_slab_atom_Å": 0.32, "the_last_copy_is_bonded": "N to 4 Ru", "the_last_copy's_wavenumbers_cm-1": "327 489 563", "structure_Å": "N -3.52 8.18 1.32; N 6.37 5.40 1.16; N 5.67 1.37 0.96; N 3.61 9.43 0.87; N 1.28 4.14 1.25; N -1.05 8.20 0.71; N 1.30 6.87 1.19; N 3.86 3.91 0.84; N 1.40 1.39 1.23; N 3.86 6.71 0.95; N 8.49 2.92 0.80"}}, {"copies": 14, "per_nm²": 15.1, "mean_of_all_copies_eV": {"rev-vdW-DF2": 0.04, "r²SCAN+rVV10": -0.03, "optB88-vdW": 0.1, "RPBE": 0.52}, "in_rev-vdW-DF2": {"copies_by_their_bonds": {"N to 3 Ru": 6, "N to 4 Ru": 5, "N to 5 Ru": 2, "N to 2 Ru": 1}, "bonds_to_the_slab_Å": {"N–Ru": "1.81 to 2.42"}, "to_the_nearest_other_copy_Å": "2.52 to 2.90", "copies_under_a_slab_atom": 2, "mean_bader_charge_e": -0.79, "work_function_eV": 6.27, "largest_move_of_a_slab_atom_Å": 1.36, "the_last_copy_is_bonded": "N to 5 Ru", "the_last_copy's_wavenumbers_cm-1": "328 465 614", "structure_Å": "N 1.28 0.98 1.65; N 1.50 4.09 1.01; N 5.64 1.33 0.88; N 5.84 4.62 1.35; N 4.71 2.87 -1.13; N -3.50 7.90 1.22; N 1.39 6.95 1.25; N 3.74 2.88 2.42; N 3.86 6.62 0.89; N -0.94 8.33 0.94; N -1.18 5.49 0.88; N 3.70 9.48 0.79; N -1.19 2.69 0.82; N 2.14 1.87 -0.58"}}, {"copies": 15, "per_nm²": 16.2, "mean_of_all_copies_eV": {"rev-vdW-DF2": 0.15, "r²SCAN+rVV10": 0.09, "optB88-vdW": 0.21, "RPBE": 0.64}, "in_rev-vdW-DF2": {"copies_by_their_bonds": {"N to 3 Ru": 7, "N to 4 Ru": 5, "N to 5 Ru": 2, "N to 2 Ru": 1}, "bonds_to_the_slab_Å": {"N–Ru": "1.77 to 2.49"}, "to_the_nearest_other_copy_Å": "2.34 to 2.88", "copies_under_a_slab_atom": 3, "mean_bader_charge_e": -0.79, "work_function_eV": 6.34, "largest_move_of_a_slab_atom_Å": 1.48, "the_last_copy_is_bonded": "N to 5 Ru", "the_last_copy's_wavenumbers_cm-1": "413 467 591", "structure_Å": "N 1.36 1.42 1.20; N 1.30 4.57 1.60; N 5.90 1.03 1.49; N 5.65 4.24 0.99; N 4.99 2.77 -1.27; N 3.74 1.22 -0.03; N -3.67 7.98 1.26; N 1.02 7.72 1.12; N 3.72 2.74 2.52; N 3.65 6.55 0.94; N -1.36 8.40 1.23; N -1.12 5.48 0.74; N 3.72 9.48 0.86; N -1.25 2.76 0.88; N 2.12 3.40 -0.55"}}], "denser_layers": "With 21 copies DFT's relaxations left no such layer: two copies came within bonding distance (1 start). So the last row is where the search ended, and a real layer may saturate before or after it.", "whether_the_methods_agree_on_further_copies": {"margin_eV": 0.05, "on_each_member's_sign": {"agree": 5, "disagree": 1}, "on_each_pair's_order": {"agree": 15, "disagree": 0}}, "doubts": ["Some of these results are doubtful; see the notes after them."], "notes_on_the_results": {"doubts": ["With 14, 15 in the cell, atoms of the slab move by up to 1.5 Å, which the listed structures don't show. So those energies include a lifting of atoms or a rebuilding of the face, which wasn't searched for itself. They can lie several eV a cell above the lowest, so no further copy's energy is listed between such a row and the next."]}, "run_times": ["a search for a fragment's layers with the learned potential PET-MAD (77 atoms): 2,043 s on 16 vCPUs (AMD EPYC).", "anneals by molecular dynamics, and relaxations with a learned potential, and not DFT, 9 runs (57 to 77 atoms): 105 to 157 s each on one shared H100.", "relaxations with a learned potential, and not DFT, 9 runs (57 to 77 atoms): 1 to 2 s each on one shared H100.", "rev-vdW-DF2 relaxation of a slab in our DFT code, 33 runs (56 to 77 atoms): 27 to 266 s each on 16 vCPUs (AMD EPYC, Intel Xeon).", "rev-vdW-DF2 single point on a slab in our DFT code, with a search for lower electronic states, 10 runs (56 to 71 atoms): 19 to 1,001 s each on 16 vCPUs (AMD EPYC, Intel Xeon).", "r²SCAN+rVV10 single point on a slab in our DFT code, with a search for lower electronic states, 9 runs (56 to 71 atoms): 102 to 386 s each on 16 vCPUs (AMD EPYC, Intel Xeon).", "optB88-vdW single point on a slab in our DFT code, with a search for lower electronic states, 9 runs (56 to 71 atoms): 31 to 103 s each on 16 vCPUs (AMD EPYC, Intel Xeon).", "RPBE single point on a slab in our DFT code, with a search for lower electronic states, 9 runs (56 to 71 atoms): 24 to 144 s each on 16 vCPUs (AMD EPYC, Intel Xeon).", "rev-vdW-DF2 force constants of an adsorbate by finite differences in our DFT code, 8 runs (57 to 71 atoms): 51 to 125 s each on 16 vCPUs (AMD EPYC, Intel Xeon)."]}